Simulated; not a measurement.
{"subject": "A step of wet etching: the Ge–Ge bond of Ge(GeH₃)(OH)₂–GeH₃, attacked in water by HF, with no further water molecules", "context": "The cluster is a free molecule that stands for one site of germanium, with no lattice to hold it. The etchant is met in dilute HF. Clusters and etchants are crossed systematically, so this needn't be a workable etch, and one step's rate isn't a film's etch rate.", "cluster_smiles": "[OH][Ge:1]([OH])([GeH3])[GeH3:2]", "etchant_smiles": "[FH:3]", "numbered_atoms": "1 is the centre, 2 leaves it, and 3 or an atom like it attacks. Protons on N, O, S and halogens are free to move, so the names are of the starting forms.", "total_charge": 0, "method": {"search": "A learned potential (OrbMol-v2), with a correction for the solvent that we fitted to DFT, searched at random for the complexes, intermediates and saddles, with protons passing directly or by way of the other molecules. It kept only paths on which the named etchant breaks the named bond, though a water may bind the centre too, and which leave the cluster's other bonds whole. So an attack by another of the molecules, on another bond or on a capping group may be faster. Most of that search ran on a quicker network that we taught to copy the potential, which then refined the lowest. All structures are closed shells, so no path by way of radicals, or of the solid's own electrons and holes, was searched.", "structures_and_vibrations": "B3LYP-D4 in PySCF, in a C-PCM continuum of water with SMD's radii (but at least 2 Å for metals), then converged the lowest candidates, followed each saddle downhill to both its ends by relaxations in short steps, and gave the vibrations, by differences of its forces. Its basis is def2-SVP on H to F, and def2-TZVP on heavier atoms without the main groups' f functions, with diffuse functions on N, chalcogens and halogens. Every structure, vibration and energy here is from DFT or beyond. ", "energies": "Final energies are single points by PySCF, in the def2-TZVPD basis with density fitting, in SMD's continuum of water at 25 °C, with SMD18's radii for Br and I and at least 2 Å for each metal. Elements past Kr have def2's scalar-relativistic core potentials, and there is no other relativity, no spin–orbit coupling and no counterpoise correction. The second continuum is C-PCM, with 1.2 times the van der Waals radii (1.32 Å for H, and at least 2.4 Å for metals) and no surface tensions. The values in a vacuum are on the same structures. There most ions with two or more negative charges don't bind their last electrons, which only the basis holds in. CCSD(T) is a composite estimate of its basis limit in a vacuum, with ωB97M-V's solvation energy added: Hartree–Fock in quadruple zeta, MP2's correlation extrapolated from triple and quadruple zeta (both by PySCF), and Psi4's DLPNO-CCSD(T) less its local MP2 in triple zeta, with its normal cut-offs, but for a tight one on pairs and looser ones on triples. The bases are jun-cc-pV(n+d)Z for H, B to F and Al to Cl, cc-pwCVnZ for the d block, and aug-cc-pwCVnZ less its highest diffuse shell for the heavier p block, with core potentials from Cu on. The d block's outer cores and the heavier p block's d shells are correlated, and other cores are frozen. On 14 small reactions of ours, the local approximation was 0.014 eV (0.6% of their mean size) from canonical CCSD(T) on average, and at most 0.04 eV (3%), and bound every complex a little too weakly.", "charges_and_bond_orders": "Charges, Wiberg's bond orders (both in intrinsic atomic orbitals) and frontier levels are ωB97M-V's in SMD. Atoms are numbered by their lines in that point's own structure, and angles are in degrees.", "free_energies": "A free energy adds to each method's energy the zero-point and thermal terms of a rigid rotor and harmonic oscillator, with Grimme's free-rotor entropy for soft modes, at 1 mol/L. Each state is the lowest arrangement that was found for it, with no symmetry number or entropy of conformers, so values are for one bond. Changes of conformer and of hydrogen bonds, the moves of protons away from an intermediate's centre or within the reactants' and products' complexes, and a metal's uptake of water are all taken to be fast.", "barriers_and_rates": "The barrier is the largest rise in free energy along the path, from the separate reactants, their complex, or any intermediate that is reached before that rise's top. B3LYP-D4, with estimated thermal terms, judges which minima off the path are so reached. But where such a minimum seemed deep enough to raise the barrier, and its way in lay within about 30 kJ/mol of that top, ωB97M-V at 25 °C settles it for all methods. Every method's barrier is along the path that is lowest by ωB97M-V, which needn't be its own lowest. Rates are Eyring's, with no tunnelling or recrossing. The continuum is that of pure water at 25 °C at every temperature, which is a rough stand-in for a hot or concentrated bath, and its own entropy is counted in the energy. Bringing molecules together costs a gas's entropy here, so a barrier from the separate reactants probably grows too fast with temperature, by roughly 15 kJ/mol in 100 K, and these rates give no reliable activation energy."}, "known_errors": "These calculations missed their check against measurements, in every method. On 31 measured rates of molecules in water, ωB97M-V's barriers are 13 kJ/mol (17%) off on average, which is over a hundredfold in rate. It orders 49 of 53 clearly different pairs of molecules' rates rightly, but its differences are about as far off as the measured ones are large. Against 19 etch rates of Si, Ge and their compounds, each taken as one site's barrier, it's 27 kJ/mol (30%) off, and orders only 16 of 21 clear pairs rightly, so it doesn't predict selectivities. Its 22 activation energies are 30 kJ/mol (51%) too low on average. No molecule tested an oxidation, fluoride's attack on Si, or any bond of Si or Ge but Si–O, and nothing tested HfO₂, ZrO₂, a low-k film or any III–V compound but AlN. For bonds of Ge, ωB97M-V rightly makes SiGe slower than Si in TMAH, but with a barrier 40 kJ/mol (46%) too high. That of Ge in H₂O₂ is 57 (83%) too high, which wrongly makes it slower than Si there, though it really etches far faster. In our own tests, three new searches in place of the one, with an earlier and less thorough way of following them up, moved 102 barriers by 4 kJ/mol (6%) on average, 13 of them by over 10, and by at most 26. Converging and vibrating the structures again in a triple-zeta basis on every atom moved 21 smaller cases' barriers by 1.2 kJ/mol (1.4%) on average, and by at most 4. The forces leave out the grid's response. Adding it, on a finer grid, moved 34 structures' free energies by 0.3 kJ/mol on average (0.4% of a typical barrier), and by at most 3.", "separate_reactants": {"about": "The zero of every level is the cluster alone at 1 mol/L, and the etchant together with its waters at 1 mol/L, each in the continuum.", "cluster": {"centre": "Ge2", "centre's_charge": 0.92, "centre's_neighbours": [{"atoms": "Ge2–Ge5", "group": "GeH₃, which leaves", "length_ang": 2.448, "bond_order": 0.93, "charge": 0.25}, {"atoms": "Ge2–O1", "group": "OH", "length_ang": 1.833, "bond_order": 0.74, "charge": -0.89, "hydrogen_bonds_accepted": 0, "angle_from_the_leaving_atom": 109}, {"atoms": "Ge2–O3", "group": "OH", "length_ang": 1.833, "bond_order": 0.74, "charge": -0.89, "hydrogen_bonds_accepted": 0, "angle_from_the_leaving_atom": 109}, {"atoms": "Ge2–Ge4", "group": "GeH₃", "length_ang": 2.439, "bond_order": 0.95, "charge": 0.28, "angle_from_the_leaving_atom": 123}], "highest_filled_eV": -9.224, "lowest_empty_eV": 0.907}, "etchant_with_its_waters": {"molecules": "HF", "highest_filled_eV": -14.328}}, "mechanism": "direct: no adduct of the new group was found to lie on the path", "lowest_path_found": [{"point": "the reactants' complex", "molecules": "Ge₃H₈O₂ + HF", "free_energy_at_25_C_kJ_per_mol": {"ωB97M-V": -3.5, "PBE0-D3(BJ)": -7.4, "r²SCAN-D4": -8.0, "LC-ωPBE-D3(BJ)": -4.8, "ωB97M-V in C-PCM": -2.4}, "energy_without_thermal_terms_by_ωB97M-V_kJ_per_mol": -39.2, "centre": "Ge2", "centre's_charge": 0.91, "centre's_neighbours": [{"atoms": "Ge2–Ge5", "group": "GeH₃, which leaves", "length_ang": 2.447, "bond_order": 0.94, "charge": 0.28}, {"atoms": "Ge2–O1", "group": "OH", "length_ang": 1.863, "bond_order": 0.67, "charge": -0.8, "hydrogen_bonds_accepted": 1, "angle_from_the_leaving_atom": 107}, {"atoms": "Ge2–O3", "group": "OH", "length_ang": 1.825, "bond_order": 0.76, "charge": -0.88, "hydrogen_bonds_accepted": 0, "angle_from_the_leaving_atom": 111}, {"atoms": "Ge2–Ge4", "group": "GeH₃", "length_ang": 2.438, "bond_order": 0.95, "charge": 0.29, "angle_from_the_leaving_atom": 125}]}, {"point": "saddle 1", "what": "Between the two ends of its descents, Ge2–F6 forms, Ge2–Ge5 breaks and H15 moves from F6 to Ge5.", "unstable_mode_per_cm": "966i", "that_mode_mostly_changes": ["F6–H15", "Ge5–H15"], "free_energy_at_25_C_kJ_per_mol": {"ωB97M-V": 175.9, "PBE0-D3(BJ)": 170.4, "r²SCAN-D4": 152.7, "LC-ωPBE-D3(BJ)": 179.0, "ωB97M-V in C-PCM": 183.4}, "energy_without_thermal_terms_by_ωB97M-V_kJ_per_mol": 149.2, "centre": "Ge2", "centre's_charge": 1.16, "centre's_neighbours": [{"atoms": "Ge2–Ge5", "group": "GeH₄, which leaves", "length_ang": 2.817, "bond_order": 0.35, "charge": 0.38}, {"atoms": "Ge2–O1", "group": "OH", "length_ang": 1.788, "bond_order": 0.8, "charge": -0.85, "hydrogen_bonds_accepted": 0, "angle_from_the_leaving_atom": 112}, {"atoms": "Ge2–O3", "group": "OH", "length_ang": 1.806, "bond_order": 0.75, "charge": -0.86, "hydrogen_bonds_accepted": 0, "angle_from_the_leaving_atom": 86}, {"atoms": "Ge2–Ge4", "group": "GeH₃", "length_ang": 2.443, "bond_order": 0.9, "charge": 0.34, "angle_from_the_leaving_atom": 114}, {"atoms": "Ge2–F6", "group": "F", "length_ang": 2.472, "bond_order": 0.14, "charge": -0.73, "hydrogen_bonds_accepted": 1, "angle_from_the_leaving_atom": 72}], "other_changing_bonds": [{"atoms": "Ge5–H15", "length_ang": 1.765, "bond_order": 0.48}, {"atoms": "F6–H15", "length_ang": 1.401, "bond_order": 0.17}]}, {"point": "the products' complex", "molecules": "Ge₂H₅O₂F + GeH₄", "free_energy_at_25_C_kJ_per_mol": {"ωB97M-V": -32.7, "PBE0-D3(BJ)": -19.7, "r²SCAN-D4": -32.6, "LC-ωPBE-D3(BJ)": -29.1, "ωB97M-V in C-PCM": -23.8}, "energy_without_thermal_terms_by_ωB97M-V_kJ_per_mol": -62.0, "centre": "Ge2", "centre's_charge": 1.4, "centre's_neighbours": [{"atoms": "Ge2–Ge5", "group": "GeH₄, which leaves", "length_ang": 4.179, "bond_order": 0, "charge": 0.39}, {"atoms": "Ge2–O1", "group": "OH", "length_ang": 1.789, "bond_order": 0.78, "charge": -0.87, "hydrogen_bonds_accepted": 0}, {"atoms": "Ge2–O3", "group": "OH", "length_ang": 1.791, "bond_order": 0.78, "charge": -0.87, "hydrogen_bonds_accepted": 0}, {"atoms": "Ge2–Ge4", "group": "GeH₃", "length_ang": 2.446, "bond_order": 0.9, "charge": 0.29}, {"atoms": "Ge2–F6", "group": "F", "length_ang": 1.801, "bond_order": 0.58, "charge": -0.6, "hydrogen_bonds_accepted": 0}]}], "barrier": {"at_25_C_kJ_per_mol": {"ωB97M-V": 179.4, "PBE0-D3(BJ)": 177.8, "r²SCAN-D4": 160.7, "LC-ωPBE-D3(BJ)": 183.9, "ωB97M-V in C-PCM": 185.8}, "range_over_the_methods_kJ_per_mol": 25.1, "that_range_as_percent_of_ωB97M-V's_barrier": 14, "by_ωB97M-V_it_runs": "from the reactants' complex to saddle 1", "its_parts_by_ωB97M-V_kJ_per_mol": {"energy_in_a_vacuum": 191.5, "the_continuum": -3.1, "zero_point_energy": -12.0, "thermal_enthalpy": -1.4, "minus_T_times_entropy": 4.4}, "the_same_rise_by_the_structures'_B3LYP-D4_kJ_per_mol": 185.0}, "rates": [{"celsius": 25, "barrier_by_ωB97M-V_kJ_per_mol": 179.4, "log10_of_the_rate_per_second_with_1_mol_per_L_of_etchant": {"ωB97M-V": -18.6, "PBE0-D3(BJ)": -18.4, "r²SCAN-D4": -15.4, "LC-ωPBE-D3(BJ)": -19.4, "ωB97M-V in C-PCM": -19.8}, "log10_of_the_dilute_rate_constant_from_the_separate_reactants_by_ωB97M-V_L_per_mol_s": -18.0}, {"celsius": 80, "barrier_by_ωB97M-V_kJ_per_mol": 182.0, "log10_of_the_rate_per_second_with_1_mol_per_L_of_etchant": {"ωB97M-V": -14.1, "PBE0-D3(BJ)": -13.5, "r²SCAN-D4": -11.0, "LC-ωPBE-D3(BJ)": -14.5, "ωB97M-V in C-PCM": -15.2}}], "another_path": {"mechanism": "dissociative: the bond breaks before the new group binds", "points": ["the reactants' complex", {"point": "saddle 2", "what": "Between the two ends of its descents, Ge2–Ge5 breaks, H8 moves from O3 to F6 and H15 moves from F6 to Ge5.", "unstable_mode_per_cm": "892i", "that_mode_mostly_changes": ["F6–H15", "Ge5–H15"], "free_energy_at_25_C_kJ_per_mol": {"ωB97M-V": 188.4, "PBE0-D3(BJ)": 180.6, "r²SCAN-D4": 166.0, "LC-ωPBE-D3(BJ)": 189.8, "ωB97M-V in C-PCM": 203.6}, "energy_without_thermal_terms_by_ωB97M-V_kJ_per_mol": 160.7, "centre": "Ge2", "centre's_charge": 1.12, "centre's_neighbours": [{"atoms": "Ge2–Ge5", "group": "GeH₄, which leaves", "length_ang": 2.817, "bond_order": 0.34, "charge": 0.45}, {"atoms": "Ge2–O1", "group": "OH", "length_ang": 1.796, "bond_order": 0.79, "charge": -0.86, "hydrogen_bonds_accepted": 0, "angle_from_the_leaving_atom": 100}, {"atoms": "Ge2–O3", "group": "OH", "length_ang": 1.79, "bond_order": 0.82, "charge": -0.88, "hydrogen_bonds_accepted": 0, "angle_from_the_leaving_atom": 117}, {"atoms": "Ge2–Ge4", "group": "GeH₃", "length_ang": 2.449, "bond_order": 0.91, "charge": 0.35, "angle_from_the_leaving_atom": 99}], "other_changing_bonds": [{"atoms": "Ge5–H15", "length_ang": 1.742, "bond_order": 0.49}, {"atoms": "F6–H15", "length_ang": 1.492, "bond_order": 0.14}]}, {"point": "intermediate 1", "what": "an intermediate with the bond broken and nothing in its place", "molecules": "Ge₂H₄O₂ + GeH₄ + HF", "free_energy_at_25_C_kJ_per_mol": {"ωB97M-V": 125.0, "PBE0-D3(BJ)": 121.7, "r²SCAN-D4": 109.0, "LC-ωPBE-D3(BJ)": 129.8, "ωB97M-V in C-PCM": 144.3}, "energy_without_thermal_terms_by_ωB97M-V_kJ_per_mol": 105.7, "centre": "Ge2", "centre's_charge": 1.26, "centre's_neighbours": [{"atoms": "Ge2–Ge5", "group": "GeH₄, which leaves", "length_ang": 3.428, "bond_order": 0.09, "charge": 0.55}, {"atoms": "Ge2–O1", "group": "OH", "length_ang": 1.788, "bond_order": 0.81, "charge": -0.85, "hydrogen_bonds_accepted": 0, "angle_from_the_leaving_atom": 85}, {"atoms": "Ge2–O3", "group": "O", "length_ang": 1.705, "bond_order": 1.12, "charge": -0.95, "hydrogen_bonds_accepted": 1, "angle_from_the_leaving_atom": 107}, {"atoms": "Ge2–Ge4", "group": "GeH₃", "length_ang": 2.455, "bond_order": 0.88, "charge": 0.34, "angle_from_the_leaving_atom": 95}]}, {"point": "saddle 3", "what": "Between the two ends of its descents, Ge2–F6 forms and H7 moves from F6 to O1.", "unstable_mode_per_cm": "100i", "that_mode_mostly_changes": ["Ge2–F6", "F6–H7"], "free_energy_at_25_C_kJ_per_mol": {"ωB97M-V": 144.9, "PBE0-D3(BJ)": 150.9, "r²SCAN-D4": 133.9, "LC-ωPBE-D3(BJ)": 154.7, "ωB97M-V in C-PCM": 161.1}, "energy_without_thermal_terms_by_ωB97M-V_kJ_per_mol": 111.4, "centre": "Ge2", "centre's_charge": 1.27, "centre's_neighbours": [{"atoms": "Ge2–Ge5", "group": "GeH₄, which leaves", "length_ang": 3.335, "bond_order": 0.11, "charge": 0.6}, {"atoms": "Ge2–O1", "group": "OH", "length_ang": 1.762, "bond_order": 0.89, "charge": -0.88, "hydrogen_bonds_accepted": 0, "angle_from_the_leaving_atom": 91}, {"atoms": "Ge2–O3", "group": "OH", "length_ang": 1.785, "bond_order": 0.82, "charge": -0.84, "hydrogen_bonds_accepted": 0, "angle_from_the_leaving_atom": 108}, {"atoms": "Ge2–Ge4", "group": "GeH₃", "length_ang": 2.453, "bond_order": 0.88, "charge": 0.37, "angle_from_the_leaving_atom": 101}, {"atoms": "Ge2–F6", "group": "F", "length_ang": 2.708, "bond_order": 0.08, "charge": -0.79, "hydrogen_bonds_accepted": 1, "angle_from_the_leaving_atom": 62}], "other_changing_bonds": [{"atoms": "F6–H7", "length_ang": 1.53, "bond_order": 0.16}]}, "the products' complex"], "barrier_at_25_C_kJ_per_mol": {"ωB97M-V": 191.8, "PBE0-D3(BJ)": 188.0, "r²SCAN-D4": 174.0, "LC-ωPBE-D3(BJ)": 194.6, "ωB97M-V in C-PCM": 206.0}}, "net_reaction": {"about": "That bond's reaction with the neutral reagent, between separate molecules in the continuum with no explicit water, each at 1 mol/L but for water, which is pure. Against eight measured equilibria, ωB97M-V's net reactions are 28 kJ/mol (109%) too favourable for the four in which HF replaces a borate's OH, and 6 (47%) off on average for the rest. Against the NBS tables (Wagman et al., J. Phys. Chem. Ref. Data 11, Suppl. 2, 1982), ωB97M-V in SMD hydrates a lone HF 14 kJ/mol (43%) too weakly, and a water 4 kJ/mol (16%) too strongly, which by itself makes the side with HF too high.", "smiles": "F + [OH][Ge]([OH])([GeH3])[GeH3] >> [GeH4] + [OH][Ge]([OH])([F])[GeH3]", "free_energy_at_25_C_kJ_per_mol": {"ωB97M-V": -57.6, "PBE0-D3(BJ)": -43.6, "r²SCAN-D4": -58.6, "LC-ωPBE-D3(BJ)": -52.6, "CCSD(T)": -48.6, "ωB97M-V in C-PCM": -55.9}, "energy_without_thermal_terms_by_ωB97M-V_kJ_per_mol": -48.8}, "other_saddles_or_held_points": {"about": "These are the structures' own B3LYP-D4 energies, with no thermal terms, above the reactants' complex. None is on the paths above.", "list": [{"between": ["the reactants' complex", "an adduct"], "is_a_saddle": true, "energy_kJ_per_mol": 58.3, "changing_bonds_ang": ["Ge–F 2.26", "F–H 1.65"]}, {"between": ["intermediate 1", "an intermediate with the bond broken and nothing in its place"], "is_a_saddle": true, "energy_kJ_per_mol": 137.2, "changing_bonds_ang": ["O–H 1.20", "F–H 1.15"]}]}, "starts_in_the_search": 11981, "series": ["Ge–GeH₃, with OH or GeH₃ on the centre, in which what changes is the number of GeH₃ groups on the centre", "Ge(GeH₃)–GeH₃, with H or OH on the centre, in which what changes is the number of OH groups on the centre", "Ge(GeH₃)–GeH₃, with OH or F on the centre, in which what changes is the number of F groups on the centre", "M(OH)₂ with two M′H₃ groups, one of which leaves, in which what changes is the elements M and M′", "Ge(GeH₃)(OH)₂–GeH₃ with each etchant"], "structures_ang": {"the separate cluster": ["O -1.349 -1.132 1.211", "Ge -0.415 0.057 0.174", "O -1.645 1.314 -0.341", "Ge 1.050 1.229 1.732", "Ge 0.430 -1.097 -1.813", "H -1.805 -1.797 0.670", "H -2.152 1.022 -1.116", "H 0.211 1.858 2.860", "H 2.054 0.228 2.332", "H 1.812 2.332 0.977", "H 1.154 -0.086 -2.721", "H 1.410 -2.206 -1.389", "H -0.755 -1.722 -2.577"], "the reactants' complex": ["O -0.436 1.312 0.927", "Ge 0.231 -0.007 -0.207", "O 0.877 0.922 -1.638", "Ge -1.780 -1.132 -1.003", "Ge 2.052 -1.108 1.002", "F -2.195 2.854 0.206", "H 0.252 1.762 1.445", "H 1.775 1.254 -1.481", "H -2.532 -1.709 0.208", "H -1.371 -2.268 -1.956", "H -2.667 -0.115 -1.742", "H 3.101 -0.051 1.390", "H 2.686 -2.172 0.089", "H 1.478 -1.773 2.265", "H -1.471 2.231 0.495"], "saddle 1": ["O 0.534 -1.325 -1.936", "Ge 0.169 -0.719 -0.294", "O 1.653 -1.387 0.489", "Ge -1.956 -1.072 0.857", "Ge 1.322 1.810 0.166", "F -1.083 0.946 -1.624", "H -0.054 -0.882 -2.570", "H 1.606 -1.346 1.459", "H -1.757 -2.220 1.857", "H -2.970 -1.416 -0.239", "H -2.272 0.256 1.553", "H 1.284 1.536 1.674", "H 0.806 3.219 -0.165", "H 2.695 1.527 -0.451", "H 0.023 1.073 -0.775"], "the products' complex": ["O 0.748 1.997 0.534", "Ge 1.418 0.339 0.601", "O 3.081 0.752 1.123", "Ge 1.078 -1.206 -1.264", "Ge -2.728 0.176 0.101", "F 0.691 -0.335 2.105", "H -0.125 2.019 0.107", "H 3.678 -0.013 1.096", "H 0.057 -0.550 -2.199", "H 2.447 -1.379 -1.935", "H 0.561 -2.517 -0.665", "H -1.795 -1.037 0.242", "H -4.005 -0.235 -0.653", "H -3.100 0.707 1.496", "H -2.007 1.283 -0.691"], "saddle 2": ["O -1.811 -0.841 0.978", "Ge -0.243 -0.771 0.105", "O 0.887 -1.982 0.785", "Ge -0.519 -0.793 -2.328", "Ge 0.413 1.945 0.461", "F 1.481 -0.077 2.416", "H -1.702 -0.958 1.937", "H 1.294 -1.520 1.565", "H -0.464 -2.270 -2.734", "H 0.649 0.019 -2.894", "H -1.879 -0.147 -2.607", "H -0.712 2.086 -0.572", "H 1.796 2.237 -0.122", "H 0.094 2.657 1.778", "H 0.716 0.413 1.233"], "intermediate 1": ["O -1.705 0.701 1.485", "Ge -0.642 0.863 0.057", "O -1.658 1.118 -1.289", "Ge 1.724 1.442 0.360", "Ge -0.192 -2.520 0.377", "F -0.737 1.567 -3.427", "H -1.203 0.601 2.312", "H -1.129 1.362 -2.455", "H 2.401 1.004 -0.942", "H 1.761 2.956 0.587", "H 2.166 0.630 1.579", "H 0.733 -3.265 -0.591", "H -1.631 -3.042 0.375", "H 0.395 -2.367 1.783", "H -0.282 -1.048 -0.209"], "saddle 3": ["O -0.381 1.774 1.396", "Ge -0.587 0.949 -0.147", "O -2.326 1.203 -0.459", "Ge 1.058 0.763 -1.958", "Ge -0.231 -2.008 1.352", "F 1.706 0.501 1.223", "H 0.551 1.425 1.614", "H -2.595 0.897 -1.342", "H 0.263 0.950 -3.255", "H 2.058 1.891 -1.695", "H 1.645 -0.640 -1.808", "H -0.135 -1.388 2.744", "H 1.089 -2.471 0.741", "H -1.370 -3.025 1.205", "H -0.743 -0.823 0.389"]}, "run_times": ["search by a learned potential (OrbMol-v2) plus a model of solvation, 2 runs (13 to 15 atoms): 85 to 875 s each on 16 vCPUs (AMD EPYC, Intel Xeon).", "convergence of saddles, with the descents to their ends, by B3LYP-D4 in C-PCM water, in PySCF, 7 runs (15 atoms): 294 to 2,251 s each on 8 vCPUs (AMD EPYC, Intel Xeon).", "relaxation of the lowest candidates by B3LYP-D4 in C-PCM water, in PySCF, 3 runs (15 atoms): 285 to 350 s each on 8 vCPUs (AMD EPYC, Intel Xeon).", "vibrations by B3LYP-D4 in C-PCM water, in PySCF, 7 runs (13 to 15 atoms): 162 to 257 s each on 16 vCPUs (AMD EPYC, Intel Xeon).", "def2-TZVPD single points in PySCF, in four functionals in SMD water, and in ωB97M-V also in C-PCM and a vacuum, 11 runs (2 to 15 atoms): 11 to 366 s each on 4 vCPUs (AMD EPYC).", "relaxation of the lowest candidates by B3LYP-D4 in C-PCM water, in PySCF, 4 runs (2 to 13 atoms): 12 to 264 s each on 4 vCPUs (AMD EPYC).", "search by a learned potential (OrbMol-v2) plus a model of solvation, 3 runs (2 to 10 atoms): 11 to 206 s each on 4 vCPUs (AMD EPYC).", "vibrations by B3LYP-D4 in C-PCM water, in PySCF, 3 runs (2 to 10 atoms): 7 to 180 s each on 4 vCPUs (AMD EPYC)."]}